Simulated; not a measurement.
{"formula": "LaAs", "space_group": "Fm-3m", "property": "surface energy and work function", "of": {"face": "(1 0 0)", "termination": "LaAs, with LaAs at 3.09 Å beneath it as cut"}, "method": {"name": "r²SCAN+rVV10 on a slab", "program": "dft", "known_error": "In our r²SCAN tests, work functions were 0.2 eV too low on average and up to 0.7 (37 faces of 16 crystals), and five elements' mean surface energies within 21% of measurement; compounds' are untested."}, "notes": ["The surface stress is rough: in our test on one face of a metal, it went from 0.8 to 1.9 N/m with the mesh and the thickness.", "The cut breaks 10.5 La–As (3.09 Å) bonds per nm², for the two new faces together.", "The slab is bare and stoichiometric. A learned potential (PET-OMat) chose its cut and starting positions, from which r²SCAN+rVV10 relaxed it. A reconstruction may have been missed, and no other thickness was tried."], "caution": "The crystal's structure or ground state is in some doubt; see the notes after the results.", "values": {"surface_energy_J_per_m2": 0.77, "work_function_eV": 3.85, "tensile_surface_stress_averaged_over_directions_N_per_m": 1.0, "outer_atoms_move_out_from_slab_middle_A": {"La": -0.08, "As": -0.03}}, "structure": {"cell": {"a": 6.176}, "sites": [["La", "4a", 0, 0, 0], ["As", "4b", 0.5, 0.5, 0.5]], "relaxed_in": "r²SCAN+rVV10", "starting_structure": "a measured one from the Crystallography Open Database", "slab": {"atoms": 10, "thickness_A": 15.4, "surface_cell": {"a": 4.37, "b": 4.37, "gamma": 90.0}}}, "ground_state": {"method": "r²SCAN+rVV10", "program": "dft", "energy_above_hull_meV_per_atom": 0, "magnetic_order": "none"}, "notes_on_the_results": {"notes": ["The remaining notes are on the crystal's structure and ground state.", "The ground state's bands, in r²SCAN+rVV10, touch or overlap only slightly, and that functional can close a real gap."]}, "run_times": {"this_property": ["The learned potential PET-OMat, first guess at the structure, which DFT may not use (2 atoms): 7 s on 4 vCPUs (Intel Xeon).", "The learned potential PET-OMat, screening and relaxations of candidate slabs, 3 runs (at most 112 atoms): from 18 s (1 face) to 24 s (8 faces) on 16 vCPUs, summing to 63 s.", "r²SCAN+rVV10 relaxation in a fixed cell (10 atoms, 81 k-points, cell with vacuum, 4 steps): 24 s on 4 vCPUs (Intel Xeon 6975P-C).", "r²SCAN+rVV10 single point, 2 runs: 15 s (10 atoms, 169 k-points, cell with vacuum) and 24 s (2 atoms, 3,549 k-points) on 4 vCPUs.", "r²SCAN+rVV10 relaxation in a fixed cell, 4 runs (cell with vacuum): from 17 s (14 atoms, 54 k-points, 4 steps) to 39 s (28 atoms, 30 k-points, 4 steps) on 16 vCPUs (AMD EPYC), summing to 1.8 min.", "r²SCAN+rVV10 single point, 4 runs (cell with vacuum): from 16 s (14 atoms, 117 k-points) to 48 s (28 atoms, 63 k-points) on 16 vCPUs (AMD EPYC), summing to 1.9 min.", "r²SCAN+rVV10 single point, 3 runs: from 49 s (2 atoms, 3,510 k-points) to 76 s (4 atoms, 1,976 k-points) on 4 vCPUs (AMD EPYC), summing to 3.2 min.", "r²SCAN+rVV10 single point with band energies, 3 runs (cell with vacuum): from 36 s (16 atoms, 104 k-points, bands at 26 k-points) to 69 s (28 atoms, 63 k-points, bands at 16 k-points) on 16 vCPUs (AMD EPYC), summing to 2.4 min.", "Together these used 2.2 vCPU-hours.", "These runs were for 5 cuts of its faces together."]}}